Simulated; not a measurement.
{"property": "adsorption energy", "adsorbate": "SiMe3(NHSiMe3)", "adsorbate_name": "hexamethyldisilazane", "adsorbate_formula": "C6H19NSi2", "surface": "a free monolayer of WS₂", "series": ["Adsorption of trimethylsilyl compounds, Me3SiX, on a free monolayer of WS₂, changing the group X", "Adsorption of SiMe3(NHSiMe3) on layered materials, changing the material"], "definition": "The energy of the slab with one adsorbate, less those of the relaxed clean slab and the free adsorbate, so that a negative one means binding. It has no zero-point, thermal or spin–orbit term.", "method": "Plane-wave PAW DFT, with a dipole correction and Gaussian smearing of 0.01 eV, extrapolated to none. r²SCAN+rVV10 relaxed the slabs at a cutoff of 570 eV with a shifted 2×2 mesh. rev-vdW-DF2, RPBE-D3, HSE06-D3 and ωB97M-V are self-consistent single points on those structures, at 510 eV (570 for ωB97M-V). D3 is the dftd3 library's, with zero damping for RPBE and Becke–Johnson damping for HSE06. The free adsorbate is in a box, at Γ, relaxed from a conformer that the learned potential OrbMol chose. The DFT code's cutoffs are the middle of a smooth edge, and its single points have its search for lower electronic states. The slab's runs have no spin, and that with the adsorbate was tested for a magnetic state.", "slab": "The sheet has the bulk crystal's lattice, and one atom is held so that it can't drift. Its cell has 32 S and 16 W, and one adsorbate on one side, which is 0.72 per nm².", "search": "The learned potential PET-MAD with D3 and another learned potential proposed poses from 240 starts and 48 further moves. DFT took a few steps in 10 trials, and went on to relax 4. The search was for the whole molecule, and didn't look for its reactions, whose products may lie much lower. Starts were put in contact, so a barrier may lie between the gas and a structure here.", "known_errors": "Against 9 measured energies of hydrocarbons, N₂ and CO on graphite or graphene, r²SCAN+rVV10 passed our check. It missed them by 0.01 eV on average (3% of their mean), and changes between like cases by 0.02 eV (7%). The other methods' errors in the energies were 6% in rev-vdW-DF2 and 6% in RPBE-D3. None of those adsorbates had Si, so this case counts as unchecked. In 76 adsorptions of molecules on silicon and, less often, its oxide and nitride, mostly weak ones, the mean differences from our values corrected to CCSD(T) were 8% (0.05 eV) for r²SCAN+rVV10, 10% for rev-vdW-DF2, 12% for ωB97M-V, 15% for RPBE-D3 and 17% for HSE06-D3. In 70 random cases, two searches that were at least as thorough as this one differed by over 0.05 eV in five (by up to 1.2 eV, or about 50%), and in a sixth only one of them found a minimum with the molecule whole. So a lower structure is missed in a few per cent or more. In 25 cases, 1.3 to 2 times the area moved the energy by 0.02 eV on average (1%), and 0.19 at most. In 27 cases on nine crystalline faces, a slab half as thick again moved it by 0.01 eV on average (1%) and 0.08 at most, but on rutile TiO₂(110) the thickness moved it by up to 0.3 eV (12%).", "adsorption_energy_eV": {"r²SCAN+rVV10": -0.52, "rev-vdW-DF2": -0.53, "RPBE-D3": -0.68, "HSE06-D3": -0.89, "ωB97M-V": -0.66}, "agreement": "The 5 functionals agree on the sign. They span 0.37 eV, or 71% of r²SCAN+rVV10's value.", "log10_of_the_desorption_rate_per_s": {"about": "Only an estimate, which takes the binding energy for the barrier. Its prefactor of 1e16 per second is assumed, and could be off by two or three powers of ten. Each 0.1 eV of error in the energy is about another, and r²SCAN+rVV10 mostly binds too strongly, so the true rate is probably higher, and may lie outside the range. A reaction may come first.", "150 °C": {"r²SCAN+rVV10": 10, "range_over_the_functionals": [5, 10]}, "300 °C": {"r²SCAN+rVV10": 11, "range_over_the_functionals": [8, 11]}}, "in_r²SCAN+rVV10": {"geometry": {"about": "A bond here is a distance within 0.4 Å of the sum of two covalent radii, or 0.3 Å with H.", "binding": "No atom of it is within bonding distance of the surface, and it has no ordinary hydrogen bond.", "pair_that_comes_nearest_to_a_bond_ang": {"adsorbate H to surface S": 2.86}, "height_of_its_lowest_C_over_the_outermost_S_ang": 3.39, "largest_move_in_the_slab_but_for_H_ang": {"S": 0.01}, "shortest_distance_to_its_periodic_images_ang": 5.16}, "parts_of_the_energy_eV": {"straining_the_slab": 0.0, "straining_the_adsorbate": 0.04, "between_its_periodic_images_without_the_slab": -0.01, "joining_the_two_in_those_shapes": -0.55}, "rVV10's_term_within_the_whole_eV": -0.47, "bader_charges_e": {"net_on_the_adsorbate's_atoms": -0.01}, "dipole_of_the_free_adsorbate_debye": 0.47, "shift_of_the_vacuum_level_on_adsorption_eV": 0.03, "structure": {"about": "In Å, from the slab's nearest atom, with z along the outward normal.", "cell_ang": [[12.682, 0.0, 0.0], [-6.341, 10.983, 0.0], [0.0, 0.0, 27.0]], "adsorbate": ["Si -4.87 -1.18 4.14", "C -4.59 0.57 3.53", "H -4.58 0.62 2.44", "H -5.38 1.25 3.88", "H -3.64 0.97 3.89", "C -6.47 -1.82 3.40", "H -6.37 -1.94 2.32", "H -7.30 -1.14 3.58", "H -6.73 -2.80 3.81", "C -5.02 -1.12 6.00", "H -4.16 -0.64 6.47", "H -5.12 -2.12 6.43", "H -5.91 -0.55 6.27", "C -0.78 -1.31 3.51", "Si -1.99 -2.58 4.17", "C -1.88 -2.56 6.04", "C -1.51 -4.27 3.54", "N -3.62 -2.26 3.65", "H -0.76 -1.32 2.42", "H 0.24 -1.50 3.87", "H -1.06 -0.30 3.82", "H -2.02 -1.56 6.45", "H -2.62 -3.22 6.50", "H -0.89 -2.90 6.34", "H -0.47 -4.49 3.75", "H -1.64 -4.34 2.45", "H -2.13 -5.05 3.99", "H -3.84 -2.73 2.77"], "nearest_atoms_of_the_slab": ["S 0.00 0.00 0.00", "S -3.17 -0.01 0.00", "S -7.93 -2.75 0.00", "S -4.75 -2.75 0.00", "S -1.59 -2.75 0.00", "S -6.34 0.00 0.01", "S -3.17 -5.50 0.01", "S 0.00 -5.50 0.01", "S -4.76 2.74 0.01", "S 1.58 -2.75 0.01", "W -6.35 -1.83 -1.55"]}}, "orbital_levels_from_the_vacuum_eV": {"about": "A thin slab's edges differ from a thick crystal's, and may be those of either face. An empty level within 1.2 eV of the vacuum is left out.", "r²SCAN+rVV10": {"clean_slab_over_the_whole_zone": {"highest_filled": -5.95, "lowest_empty": -3.98}, "free_adsorbate": {"highest_filled": -5.75}, "clean_slab_on_the_mesh": {"highest_filled": -6.01, "lowest_empty": -3.9}, "with_the_adsorbate_on_the_mesh": {"highest_filled": -5.83, "lowest_empty": -3.92, "shares_of_those_on_the_adsorbate": [0.94, 0.0]}}, "HSE06": {"clean_slab_over_the_whole_zone": {"highest_filled": -6.12, "lowest_empty": -3.79}, "free_adsorbate": {"highest_filled": -6.41}, "clean_slab_on_the_mesh": {"highest_filled": -6.19, "lowest_empty": -3.69}, "with_the_adsorbate_on_the_mesh": {"highest_filled": -6.24, "lowest_empty": -3.75, "shares_of_those_on_the_adsorbate": [0.0, 0.0]}}}, "runs_below": "They are those on the slab with its adsorbate, and any that ran out of memory. The references' had like inputs, and are left out with their warnings. The first steps were stopped after six on purpose, which the DFT code can call a failure.", "run_times": ["run in the DFT code that needed more memory, 2 runs: 43 to 1,483 s each on 8 vCPUs (AMD EPYC).", "relaxations with a learned potential, and not DFT (76 atoms): 36 s on one shared H100.", "search for poses with the learned potential PET-MAD-S 1.6.0 and D3 (76 atoms): 1,121 s on 16 vCPUs (AMD EPYC).", "r²SCAN+rVV10 first steps from several poses in the DFT code, 3 runs (76 atoms): 330 to 766 s each on 8 vCPUs (AMD EPYC, Intel Xeon).", "r²SCAN+rVV10 relaxation (76 atoms): 52 s on 8 vCPUs (AMD EPYC).", "r²SCAN+rVV10 single point, 2 runs (76 atoms): 643 to 876 s each on 8 vCPUs (Intel Xeon).", "rev-vdW-DF2 and RPBE single points (76 atoms): 126 s on 8 vCPUs (Intel Xeon).", "HSE06 single point (76 atoms): 1,009 s on 8 vCPUs (AMD EPYC).", "ωB97M-V single point (76 atoms): 2,237 s on 16 vCPUs (AMD EPYC)."]}